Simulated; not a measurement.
{"formula": "SrIrF6", "space_group": "R-3", "property": "band gap", "method": {"name": "HSE06, without phonons or spin–orbit coupling", "program": "The DFT code (and the DFT code for the ground state's spin–orbit coupling)", "known_error": "In our one test on a magnet of a 4d or 5d metal HSE06's gap was about 2 eV wider than the measured one, and in 44 magnetic insulators of 3d metals it missed by 0.7 eV on average."}, "notes": ["The least direct gap is taken within one spin.", "Spin–orbit coupling, which is left out, may change this gap.", "An atomic sphere holds only a third to three quarters of a 4d or 5d ion's spin.", "Coordinates of k are in the reciprocal axes of the conventional cell.", "The remaining notes are on the crystal's structure and ground state.", "The magnetic orders were compared without spin–orbit coupling, which is strong on Ir, and can change which is lowest.", "r²SCAN can choose the wrong magnetic order, or give one to a crystal that really has none."], "caution": "The crystal's structure or ground state is in some doubt; see the notes after the results.", "values": {"band_gap_eV": 2.11, "gap_type": "indirect", "valence_top_at": "zone-boundary point k = (0.5, 0, 0.5)", "conduction_bottom_at": "Γ", "least_direct_gap_eV": 2.2, "least_direct_gap_at": "zone-boundary point k = (0.5, 0, 0.5)", "band_gap_with_spin_orbit_eV": null, "sizes_of_the_largest_moments_within_atomic_spheres_μB": {"Ir": 0.55}}, "structure": {"cell": {"a": 5.365, "c": 15.367}, "sites": [["Sr", "3a", 0, 0, 0], ["Ir", "3b", 0, 0, 0.5], ["F", "18f", 0.0526, 0.3659, 0.2417]], "relaxed_in": "r²SCAN", "starting_structure": "a calculated one, made by putting other elements into a structure from the Materials Project or the Crystallography Open Database and relaxing it with the learned potential PET-OMat"}, "ground_state": {"method": "r²SCAN", "program": "The DFT code, and the DFT code for spin–orbit coupling, in r²SCAN's locally collinear form", "energy_above_hull_meV_per_atom": 34, "band_gap_eV": 0.48, "band_gap_with_spin_orbit_eV": 0.72, "magnetic_order": "ferromagnetic", "kind_of_order_is_decided_in_this_method": false}, "notes_on_the_results": {"notes": ["Both edges belong to the minority spin.", "HSE06 with spin–orbit coupling isn't set up here for magnets. The change that the coupling makes in r²SCAN would leave a gap of 2.35 eV, but what it does to this partly filled shell there needn't hold in HSE06.", "The remaining notes are on the crystal's structure and ground state.", "The crystal lies 34 meV per atom above another structure of this formula, one built by analogy with a form of BaIrF₆, in space group P-1.", "The magnetic order is undecided, since the lowest states are too close to rank with confidence.", "The gap depends on the order: in r²SCAN and on the same k-points, another state, with opposed spins and no net moment, has a gap that is 0.09 eV wider.", "Spin–orbit coupling takes the ground state's largest spin moment from 0.53 to 0.09 μB.", "The two runs' gaps are 0.75 eV with the coupling and 0.51 eV without it, and the gap that is given adds that change to the ground state's own.", "With spin–orbit coupling, Ir's spin density can point many ways within each atom, and r²SCAN has no unique form for that. The run with it takes the locally collinear form, which follows the spin's direction at each point. The gap and Ir's spin can depend strongly on that choice, and on the code. The projected form, which is the DFT code's default and takes only the spin along one axis, tends to give narrower gaps, and the multicollinear form wider ones. None is known to be the most accurate."]}, "run_times": {"this_property": ["HSE06 single point with band energies (8 atoms, 4×4×4 k-mesh, bands at 1 k-point, spin-polarised): 22 s on 16 vCPUs (AMD EPYC)."]}}